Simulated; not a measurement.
{"formula": "NbRuAu", "space_group": "Cmcm", "property": "Bader charges", "method": {"name": "r²SCAN, with Bader's analysis of the density", "program": "our DFT code", "known_error": "In our tests on over 100 crystals, our DFT code's and VASP's mean charges of an element differed by 0.01 e in the median, and by about 0.3 e at most, in perchlorates, where our DFT code's match a calculation with all the electrons."}, "notes": ["A Bader charge is not an oxidation state: in a salt it's usually smaller, and in an alloy it also counts how the atoms share the space.", "Our own script averages the atoms' charges, and gives any maximum of the density on a bond between two like atoms of a non-metal or metalloid to those atoms.", "Electrons between the atoms, as in an electride, count as an atom's unless the density has a maximum there.", "The values leave out spin–orbit coupling."], "values": {"mean_charges_e": {"Nb": 1.27, "Ru": -0.8, "Au": -0.47}, "mean_basin_volumes_Å3": {"Nb": 13.3, "Ru": 17.2, "Au": 18.4}}, "structure": {"cell": {"a": 3.086, "b": 14.44, "c": 4.393}, "sites": [["Nb", "4c", 0, 0.09, 0.25], ["Ru", "4c", 0, 0.4373, 0.25], ["Au", "4c", 0, 0.7725, 0.25]], "relaxed_in": "r²SCAN", "starting_structure": "a calculated one from the Alexandria database"}, "ground_state": {"method": "r²SCAN", "program": "our DFT code", "energy_above_hull_meV_per_atom": 39, "magnetic_order": "none"}, "repeats": [{"of": "Bader's analysis", "report": ["The program critic2 divided VASP's r²SCAN density of our DFT code's structure among the atoms by Bader's method.", "Bader charges, in e, as each element's mean: Nb +1.25, Ru −0.79 and Au −0.46."]}], "run_times": {"this_property": ["Our DFT code, r²SCAN single point with Bader charges (6 atoms, 972 k-points): 24 s on 4 vCPUs (AMD EPYC)."]}}